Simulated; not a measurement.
{"formula": "Ce3CuGeS7", "space_group": "P6_3", "property": "magnetic ordering temperature, exchange couplings and magnons", "method": {"name": "r²SCAN fit to collinear orders' energies, with a classical Monte Carlo", "program": "The DFT code and UppASD 6.0.2", "known_error": "Our tests had too few crystals with such spins to give its error."}, "notes": ["These values belong to the calculated collinear order, which may well not be the real one, and another order would have others.", "The Curie–Weiss temperature is much rougher than an ordering temperature, and can have the wrong sign where couplings compete.", "With the same couplings, quantum spins S would have mean-field and Curie–Weiss temperatures (S + 1)/S times as large as these classical ones.", "The remaining notes are on the crystal's structure and ground state.", "r²SCAN leaves the 4f electron of trivalent Ce at the Fermi level, which can make an insulator a metal. A partly filled 4f shell has several states in r²SCAN, and a calculation can end in one that is up to 0.1 eV per atom above the lowest.", "r²SCAN can choose the wrong magnetic order, or give one to a crystal that really has none."], "caution": "Some of these results are doubtful; see the notes after them.", "structure": {"cell": {"a": 10.253, "c": 5.893}, "sites": [["Ce", "6c", 0.1285, 0.3569, 0], ["Cu", "2a", 0, 0, 0.032], ["Ge", "2b", "1/3", "2/3", 0.4169], ["S", "2b", "1/3", "2/3", 0.7883], ["S", "6c", 0.0896, 0.249, 0.5203], ["S", "6c", 0.1057, 0.5836, 0.2678]], "relaxed_in": "r²SCAN", "starting_structure": "a calculated one from the Materials Project"}, "values": {"curie_temperature_K": null}, "ground_state": {"method": "r²SCAN", "program": "dft", "energy_above_hull_meV_per_atom": 0, "magnetic_order": "ferromagnetic", "kind_of_order_is_decided_in_this_method": false}, "notes_on_the_results": {"notes": ["The fit is too poor for any of the figures below to be given as a value. Such a misfit comes from couplings of more than two spins, from orbitals that are filled differently in different orders, or from longer couplings than could be fitted.", "The couplings are from the energies of collinear orders, with the relaxed crystal held. 25 runs were made, in cells of up to 48 atoms, of which 2 are left out, for moments that changed their sizes or directions. The k-meshes have 24 to 45 points.", "They are fitted to E = −Σ J e·e over pairs of unit vectors, so a positive J favours parallel spins. There are 7 couplings, out to 7.1 Å, which take in those of longer bonds. Of the couplings, 6 are too small to tell from none, and taken as none. The fit misses the energies by 0.65 meV per spin, where those energies span 2.4 meV per spin. The spins are Ce 1.0 μB, by the orders' net moments. Spin–orbit coupling is left out, and the functional describes the f moments of Ce badly, so what follows may be far from the truth.", "The chief couplings in meV, each with the first atom's number of such neighbours: Ce–Ce −0.61 (2 at 5.56 Å).", "All of one atom's couplings add up to: Ce −1.21 meV.", "Cooled in UppASD, the model ends in a spiral or canted state, 0.91 meV per spin below this order. In that state the Ce–Ce pairs at 5.56 Å that are parallel in this order have a mean cosine of −0.50. The gain is under twice what the fit misses its own energies by, so it doesn't show which state is really lower.", "In a classical Monte Carlo (UppASD) it is disordered even at a twenty-fifth of the 2.3 K of mean field, so no ordering temperature or magnons are given. Its couplings of over a twentieth of the strongest join the spins only into small groups. The Curie–Weiss temperature is −4.7 K.", "The remaining notes are on the crystal's structure and ground state.", "The magnetic order is undecided, since the runs disagree on how the lowest states rank.", "Beside the open 4f shell of trivalent Ce, the gap in r²SCAN usually opens at the 4f levels, and one of this size was typically a third of HSE06's in our tests."]}, "run_times": {"this_property": ["r²SCAN single point, 23 runs (spin-polarised): from 10 min (24 atoms, 45 k-points) to 3.3 h (48 atoms, 24 k-points) on 16 vCPUs, summing to 33 h.", "r²SCAN single point, 2 runs (48 atoms, 24 k-points, spin-polarised): 98 min to 2.1 h each on 32 vCPUs (AMD EPYC).", "r²SCAN single point, with its SCF unconverged, 9 runs (48 atoms, spin-polarised): from 13 min (3×3×3 k-mesh) to 78 min (24 k-points) on 16 vCPUs, summing to 6.6 h.", "UppASD, classical Heisenberg Monte Carlo temperature scan with the model's ground state (6 spins and 6 couplings per cell, supercells of some thousands of spins): 23 s on 16 vCPUs (AMD EPYC).", "Together these used 754 vCPU-hours."]}}